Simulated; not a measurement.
{"formula": "NbCoRuIn", "space_group": "F-43m", "property": "relaxed structure and formation energy", "method": {"name": "r²SCAN", "program": "dft", "known_error": "On magnetic metals in our tests, it missed measured formation enthalpies by 0.08 eV per atom and volumes by 2% on average. Its competing phases and elements may have used any of our builds. Put on one zero, their energies agreed within 0.13 meV per atom in nine of ten, but about one magnetic run in fifty ended in another state."}, "notes": ["A learned potential took the relaxation's first steps, and DFT finished it. No distortion of lower symmetry was looked for, except any that an order of spins or orbitals brings, so the crystal may be unstable against one.", "The hull is built from a list of measured and predicted phases of these elements, in the same method. Most of those were relaxed by a learned potential and then loosely by DFT, which in a few left the potential's cell as it was.", "In our tests the cohesive energies of 22 transition metals missed by 0.4 eV per atom on average, and a compound carries its elements' errors in proportion.", "The states at the Fermi level are averaged over about 0.1 eV.", "Our list of phases has no other structure of this formula, so none was compared.", "r²SCAN puts the magnetic metals Cr, Fe and Co too low in energy beside many of their compounds, so one that has been made can seem unstable, most of all where that element is among its competing phases. In our tests, the formation energies of CoSb, Co₂P, Zr₂Co, HfCo₂, FeGe, FeSi and Cr₃Si lay about 0.1 to 0.2 eV per atom above measured ones, but those of Pt's alloys with Cr or Fe (CrPt₃, FePt, FePt₃ and Fe₃Pt) lay about as far below.", "r²SCAN can give a metal moments that are too large, or that the real one lacks, and can choose the wrong order."], "structure": {"cell": {"a": 6.273}, "sites": [["Nb", "4a", 0, 0, 0], ["Co", "4c", 0.25, 0.25, 0.25], ["Ru", "4d", 0.75, 0.75, 0.75], ["In", "4b", 0.5, 0.5, 0.5]], "relaxed_in": "r²SCAN", "before_relaxation": {"source": "a calculated one from the Open Quantum Materials Database", "space_group": "F-43m", "cell": {"a": 6.293}, "sites": [["Nb", "4a", 0, 0, 0], ["Co", "4c", 0.25, 0.25, 0.25], ["Ru", "4d", 0.75, 0.75, 0.75], ["In", "4b", 0.5, 0.5, 0.5]]}}, "values": {"formation_energy_eV_per_atom": -0.202, "energy_above_hull_meV_per_atom": 49, "cohesive_energy_eV_per_atom": 5.17, "band_gap_eV": 0.0, "states_at_fermi_level_per_eV_per_atom": 0.42, "unenhanced_sommerfeld_coefficient_mJ_per_K2_per_mol_of_atoms": 0.99, "density_g_per_cm3": 9.9, "volume_Å3_per_atom": 15.42, "magnetic_order": "antiferromagnetic", "kind_of_order_is_decided_in_this_method": true, "net_moment_μB_per_formula_unit": 0.0, "dimensions_of_bonding": 3, "is_polar": false, "nearest_neighbours_Å": {"Co–In": 2.72, "Nb–Co": 2.72, "Nb–Ru": 2.72}, "neighbours": {"Nb": "4 Co at 2.72 Å, 4 Ru at 2.72 Å and 6 In at 3.14 Å", "Co": "4 In at 2.72 Å, 4 Nb at 2.72 Å and 6 Ru at 3.14 Å", "Ru": "4 Nb at 2.72 Å, 4 In at 2.72 Å and 6 Co at 3.14 Å", "In": "4 Co at 2.72 Å, 4 Ru at 2.72 Å and 6 Nb at 3.14 Å"}, "lowest_mixture_of_other_formulas": [{"formula": "Co2NbIn", "space_group": "Fm-3m", "share_of_atoms": 0.5, "formation_energy_eV_per_atom": -0.133, "structure_is_by_analogy": true}, {"formula": "Ru2NbIn", "space_group": "Fm-3m", "share_of_atoms": 0.5, "formation_energy_eV_per_atom": -0.368, "structure_is_from": "the Materials Project"}], "energy_above_that_mixture_meV_per_atom": 49}, "notes_on_the_results": {"notes": ["The formation energy is relative to bcc Nb, ferromagnetic fcc Co (lower in r²SCAN than its usual form), hcp Ru and tetragonal In."]}, "run_times": {"relaxation_and_ground_state": ["The learned potential PET-OMat, first guess at the structure, which DFT may not use (4 atoms): 8 s on 4 vCPUs (AMD EPYC).", "r²SCAN single point, 7 runs: from 3 s (4 atoms, 5×5×5 k-mesh, spin-polarised) to 28 s (8 atoms, 720 k-points, spin-polarised) on 4 vCPUs (AMD EPYC), summing to 86 s.", "r²SCAN single point (16 atoms, 256 k-points, spin-polarised, light settings): 22 s on 16 vCPUs (Intel Xeon).", "r²SCAN relaxation (4 atoms, 9×9×9 k-mesh, spin-polarised, 4 steps): 11 s on 4 vCPUs (AMD EPYC).", "r²SCAN relaxation (4 atoms, 15×15×15 k-mesh, spin-polarised, 4 steps): 17 s on 16 vCPUs (Intel Xeon).", "r²SCAN single point with band energies (8 atoms, 720 k-points, bands at 186 k-points, spin-polarised): 15 s on 16 vCPUs (AMD EPYC).", "Together these used 21 vCPU-minutes."]}}